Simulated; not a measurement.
{"title": "A matched pair for the selective deposition of HfO₂: Hf(NMe₂)₄, with HCOOH as the inhibitor, on Ru(0001) and on HfO₂", "precursor": "Hf(NMe₂)₄ [tetrakis(dimethylamido)hafnium]", "inhibitor": "HCOOH [formic acid]", "co-reactant": "H₂O [water]", "series": ["Selective deposition: Hf(NMe₂)₄ [tetrakis(dimethylamido)hafnium], after each inhibitor, on two surfaces. The first is bare Ru(0001), and the second is amorphous HfO₂ with 6.7 OH per nm²"], "method": "Plane-wave PAW DFT, on periodic slabs. Learned potentials quenched any glass and proposed the poses and paths, and r²SCAN+rVV10 refined the lowest, so it gives the structures, bond lengths and charges. The other functionals' energies are single points on those structures, with hybrids only where the slab has a gap. A lower pose or path may exist, and only a few sorts of first reaction were searched. On a layer those were up to three sorts at what is left of the surface, and one attack on the inhibitor.", "known_errors": "Such calculations failed our test of whether they predict a measured selectivity. A kinetic rule, which we fixed beforehand, turned their energies into a call of growth on one surface, on the other, or with no selectivity. It was right for 22 of 50 published cases (44%), where always saying “no selectivity” is right for 25. Of the 25 selective cases it got 6 and had 3 backwards, and it called 9 of the other 25 selective. Where all the functionals agreed it was right for 19 of 38. On 24 further cases it got 11, as does that same guess. This tests the slabs, the energies and that rule together, and says nothing of any one energy's accuracy. The simpler comparisons of rates that are given here weren't tested themselves, and neither they nor the methods' agreement should be read as a forecast of whether or where a film grows. Each surface is one small, ideal patch, which is taken to stay as it is. A rate is that of the most reactive site that was found, however scarce, so a face with few such sites can seem as reactive as one with many. Steps, grain boundaries, dirt, later reactions, the precursor's decomposition in the gas and the growth of nuclei are left out, so a ratio of first steps' rates isn't a film's selectivity. This method's transition states missed our check against measurements: r²SCAN+rVV10 put 18 of 19, mostly of small molecules on silicon and metals, lower against the gas than experiments do, and was off by 0.38 eV on average (76% of their mean size, or 3.7 decades in a rate at 250 °C), and rev-vdW-DF2 by 0.30 eV (59%). A second check judged r²SCAN+rVV10's mean errors by pass marks that we fixed beforehand. Its measurements are mostly of small molecules, and its desorptions mostly of weakly bound ones, near 200 K. The 55 free-energy barriers to desorption from metals were 22% off, mostly too high, which passes, but is no better than guessing one value for all (rev-vdW-DF2 was 30% off, mostly too low, and misses). Without Au and Ag r²SCAN+rVV10's error is 32%, which would miss. The 31 on bare oxides and graphite were 18% off, which passes (rev-vdW-DF2 was 29% off, and misses). The 20 prefactors of desorption were 1.5 decades off, mostly too high, which only just passes, but is no better than guessing one value for all. The 16 free-energy barriers to a first reaction on metals were 26% off, mostly too low, which misses (rev-vdW-DF2 was 26% off, mostly too low, and misses). The 14 free-energy barriers to a layer's decomposition on metals were 51% off, mostly too high, which misses, and is no better than guessing one value for all (rev-vdW-DF2 was 50% off, and misses). The worst was four times too high, in a perfect layer that left its fragments no free site, and 3 more layers gave no value. The 10 chances that a precursor reacts at a collision were 4.2 decades off, too high in 8, which misses, and is no better than guessing one value for all (rev-vdW-DF2 was 4.0 decades off, too high in 8, and misses). About half of those references are our estimates from the dose that saturates a face, whereas the calculation is for its best site. The 12 chances that H₂ or CH₄ reacts at a collision with a metal were 1.6 decades off, too high in 12, which passes (rev-vdW-DF2 was 1.0 decades off, too high in 10, and passes). The 43 full layers' densities were 27% off, which misses. On metals the outcome was right for 42 of 43 molecules that react on heating, and 18 of 27 that leave whole, which misses. Another 5 of its slowest cases hadn't ended. No rate was checked for a precursor of Mo, Ru or Hf, on a native oxide, or for any precursor on a layer.", "definitions": "Energies are electronic ones, in eV, with no zero-point term. A binding energy, a top and a reaction energy count from the surface and the molecule apart, and are negative where they lie lower. A reaction's top is its highest saddle, or what stands in for one, and its products may lie higher still. Its barrier is that top above the whole molecule's bound state, as it's given. No barrier was searched between that state and the gas or a path's start, so the desorption barrier is taken as the binding's size. A reaction's values are those of the site where its path was followed, and its product may lie lower at another. A table of the fastest reaction's rates takes each method's own fastest at each temperature. But on a layer each reaction's way in from the gas was followed too, and gives the top where it's the harder step. A layer's loss counts from the intact layer, with any co-reactant apart. It's that of one of the better-held molecules, so a weaker one may go sooner, and the last ones later. A method that has no value for it is given r²SCAN+rVV10's in the fates. Those and the uptakes are a freshly dosed layer's, before any co-reactant. A star marks what is bound to the surface, and ·H a molecule or ligand that has taken up a hydrogen.", "rates": {"about": "Rates are by transition-state theory, from each named method's energies on r²SCAN+rVV10's structures, with a value for each temperature. The spread is the range of the methods' logarithms. rev-vdW-DF2 and optB88-vdW are close kin, so their agreement shows little. Gases are ideal, with their translation, rigid rotation, symmetry number and spin. Calculated vibrations are r²SCAN+rVV10's harmonic ones, of the whole molecule and of the surface's light atoms that it engages. A small imaginary one counts as real, and any under 50 cm⁻¹ is raised to that. Estimated vibrations come from a rule of ours, which turns a gas's rigid motions into soft vibrations and is fitted to calculated ones, so their prefactors are only typical ones. On 919 calculated states, most of them outside that fit, it misses the free energy's thermal part by 12% on average (about 13-fold in a rate at 280 °C), and by far more with bulky ligands, so it's shifted to match a like calculated state where there is one. For a bulky precursor that is bonded or reacting on an insulator's layer, that shift instead comes from fits of ours to how tightly its structure is held, made on about 4,000 calculated states. With each face left out in turn, they miss those states' thermal part by 5% on average (about threefold in a rate at 250 °C). They're less sure in the most crowded states, and at a top that is no saddle. On a conductor's layer the same fits are used, and are less sure, since they were made on insulators. They're corrected there by half of their mean miss on the clean face, for that precursor or else for others. Every site is taken to cover 0.2 nm², to match the calculated one, to ignore its neighbours and to trap each molecule that strikes it while it's empty. Desorption follows from that by detailed balance. “At once” marks a constant over kT/h, about 10¹³ s⁻¹, where this theory fails and no spread is given. A reaction's rate is how fast an unreacted site is converted for good, if that were its only reaction. A product can fall back until its by-product leaves, or until a further step uses it up, which is assumed to take a second. Only the time that a site spends unreacted is counted, so a rate can exceed that step's. A reaction with no barrier, whose product lies below the bound molecule, is taken straight from the gas, with no wait as that molecule, so its rate is an upper limit. A layer's group that leaves as a molecule counts as lost only once it's in the gas. An H atom that splits off an arriving molecule on a metal is assumed not to return. The rate includes the wait for a molecule, so it can't exceed the collisions, and methods that all reach that limit may still differ on the barrier. Tunnelling, other conformers and a weakly bound molecule's free gliding are left out, so the spread isn't the whole error. These are single steps on an ideal face, and not rates of growth.", "celsius": [150, 250, 350], "pressures_Pa": {"inhibitor": 100, "co-reactant": 100}}, "surfaces": {"Ru(0001)": {"is": "bare Ru(0001)", "work_function_eV": {"r²SCAN+rVV10": 5.15}}, "HfO₂": {"is": "amorphous HfO₂ with 6.7 OH per nm²", "note": "This is one patch of 1.2 nm² of one glass, whose sites differ from each other and from other patches'.", "slab's_band_edges_from_the_vacuum_eV": {"r²SCAN+rVV10": {"highest_filled": -5.69, "lowest_empty": -1.4}, "HSE06-D3(BJ)": {"highest_filled": -6.39, "lowest_empty": -1.07}}}}, "precursor_on_the_clean_surfaces": {"Ru(0001)": {"cell": "1.01 nm², 64 atoms before the gas, 3×3 k-points and 510 eV", "doubts": ["Some of these results are doubtful; see the notes after them."], "whole_molecule": {"held_by": "3 bonds between its Hf and the face's Ru and 3 bonds between its N and the face's Ru", "shortest_distances_Å": {"its Hf to the face's Ru": 2.85, "its N to the face's Ru": 2.22}, "its_most_stretched_bond": "Hf–N, by 5%", "bader_charge_of_the_bound_molecule_e": 0.01, "binding_energy_eV": {"r²SCAN+rVV10": -4.0, "rev-vdW-DF2": -3.24, "optB88-vdW": -3.21, "spread": "0.79 eV (20%)"}, "vibrations": "calculated", "desorption": {"log10_rate_constant_per_second": {"r²SCAN+rVV10": [-23.9, -14.8, -8.6], "rev-vdW-DF2": [-14.8, -7.4, -2.5], "optB88-vdW": [-14.5, -7.2, -2.3], "spread": [9.4, 7.6, 6.3]}}}, "fastest_reaction_by_r²SCAN+rVV10_at_250_C": {"equation": "Hf(NMe₂)₄ → C₈H₂₃HfN₄* + H*, by C–H scission", "doubts": ["Some of these results are doubtful; see the notes after them."], "sort": "scission of one of its C–H bonds", "lengths_at_its_top_Å": {"C–H, parting": 1.52}, "bader_charge_of_the_gas's_atoms_at_its_end_e": -0.48, "reaction_energy_eV": {"r²SCAN+rVV10": -4.51, "rev-vdW-DF2": -3.7, "optB88-vdW": -3.55, "spread": "0.96 eV (21%)"}, "vibrations": "calculated", "notes_on_the_results": {"doubts": ["On its path the molecule comes near its periodic image, so the values include that contact."]}}, "other_reactions": [{"equation": "Hf(NMe₂)₄ → Hf(NMe₂)₃* + NMe₂*", "doubts": ["Some of these results are doubtful; see the notes after them."], "r²SCAN+rVV10": {"reaction_energy_eV": -3.94}, "notes_on_the_results": {"doubts": ["At 250 °C its product mostly falls back.", "On its path the molecule comes near its periodic image, so the values include that contact."]}}], "notes_on_the_results": {"doubts": ["The bound molecule comes within 2.8 Å of its periodic image, so its energy includes that contact."]}}, "HfO₂": {"cell": "1.19 nm², 105 atoms before the gas, 1×1 k-points and 540 eV", "doubts": ["Some of these results are doubtful; see the notes after them."], "whole_molecule": {"held_by": "1 bond between its Hf and the face's O, 1 bond between its N and the face's Hf and 1 hydrogen bond between its N and the face's H", "shortest_distances_Å": {"its Hf to the face's O": 2.13, "its N to the face's Hf": 2.33, "its N to the face's H": 1.88}, "its_most_stretched_bond": "Hf–N, by 11%", "bader_charge_of_the_bound_molecule_e": 0.07, "binding_energy_eV": {"r²SCAN+rVV10": -2.19, "rev-vdW-DF2": -1.83, "optB88-vdW": -2.14, "HSE06-D3(BJ)": -2.18, "ωB97M-V": -2.24, "spread": "0.41 eV (19%)"}, "vibrations": "calculated", "desorption": {"log10_rate_constant_per_second": {"r²SCAN+rVV10": [-2.5, 2.2], "rev-vdW-DF2": [1.7, 5.7, 8.3], "optB88-vdW": [-1.9, 2.7, 5.9], "HSE06-D3(BJ)": [-2.4, 2.3], "ωB97M-V": [-3.2, 1.7, 5.0]}}}, "fastest_reaction_by_r²SCAN+rVV10_at_250_C": {"equation": "O–H* + Hf(NMe₂)₄ → O–Hf(NMe₂)₃* + HNMe₂", "doubts": ["Some of these results are doubtful; see the notes after them."], "sort": "exchange of its NMe₂ with the face's O–H", "lengths_at_its_top_Å": {"H–N, forming": 1.5, "Hf–O, forming": 2.56}, "desorption_barrier_of_the_by_product_eV": {"r²SCAN+rVV10": 1.08, "rev-vdW-DF2": 0.94, "optB88-vdW": 1.08, "HSE06-D3(BJ)": 0.92, "ωB97M-V": 1.17, "spread": "0.25 eV (23%)"}, "vibrations": "calculated and estimated", "notes_on_the_results": {"doubts": ["Another proposed path, which might be lower, came to nothing in DFT."]}}, "other_reactions": [{"equation": "Hf(NMe₂)₄ → HfC₈H₂₄N₄(H)*, with what it took from the face in brackets", "no_result": "DFT followed it, but its top, its product or its rate was unsound, so its values are left out. As calculated it wasn't clearly faster than those that are given, though it might be."}, {"equation": "Hf(NMe₂)₄ → Hf(NMe₂)₃* + NMe₂*", "no_result": "DFT followed it, but its top, its product or its rate was unsound, so its values are left out. As calculated it wasn't clearly faster than those that are given, though it might be."}], "notes_on_the_results": {"doubts": ["The face has rearranged under the bound molecule, in that 1 of its Hf–O bonds parted. The binding includes that, and no barrier to it was searched for."]}}}, "inhibitor_on_the_clean_surfaces": {"Ru(0001)": {"cell": "1.01 nm², 64 atoms before the gas, 3×3 k-points and 540 eV", "whole_molecule": {"held_by": "1 bond between its O and the face's Ru", "shortest_distances_Å": {"its O to the face's Ru": 2.16}, "its_most_stretched_bond": "O–H, by 4%", "bader_charge_of_the_bound_molecule_e": -0.06, "binding_energy_eV": {"r²SCAN+rVV10": -1.01, "rev-vdW-DF2": -0.82, "optB88-vdW": -0.84, "spread": "0.19 eV (19%)"}, "vibrations": "calculated", "desorption": {"log10_prefactor_per_second_at_250_C": 16.7, "log10_rate_constant_per_second": {"r²SCAN+rVV10": [7.6, 9.0], "rev-vdW-DF2": [7.6, 9.3, 10.5], "optB88-vdW": [7.4, 9.2, 10.4]}}}, "fastest_reaction_by_r²SCAN+rVV10_at_250_C": {"equation": "HCOOH → O₂CH* + H*, by O–H scission", "sort": "scission of its O–H bond", "lengths_at_its_top_Å": {"O–H, parting": 1.43}, "bader_charge_of_the_gas's_atoms_at_its_end_e": -0.89, "reaction_energy_eV": {"r²SCAN+rVV10": -2.14, "rev-vdW-DF2": -1.81, "optB88-vdW": -1.82, "spread": "0.33 eV (15%)"}, "vibrations": "calculated and estimated", "log10_prefactor_per_second_at_250_C": 13.4}, "other_reactions": [{"equation": "HCOOH → CHO₂* + H*, by C–H scission", "doubts": ["Some of these results are doubtful; see the notes after them."], "r²SCAN+rVV10": {"reaction_energy_eV": -1.74}, "notes_on_the_results": {"doubts": ["Another proposed path, which might be lower, came to nothing in DFT.", "Its saddle is very loose, or another motion's.", "Its reaction energy is that of a lower form of the product, to which no way was calculated."]}}]}, "HfO₂": {"cell": "1.19 nm², 105 atoms before the gas, 1×1 k-points and 540 eV", "whole_molecule": {"held_by": "1 bond between its O and the face's Hf and 1 hydrogen bond between its H and the face's O", "shortest_distances_Å": {"its O to the face's Hf": 2.35, "its H to the face's O": 1.43}, "its_most_stretched_bond": "O–H, by 9%", "bader_charge_of_the_bound_molecule_e": -0.05, "binding_energy_eV": {"r²SCAN+rVV10": -1.24, "rev-vdW-DF2": -1.07, "optB88-vdW": -1.17, "HSE06-D3(BJ)": -1.19, "ωB97M-V": -1.19, "spread": "0.17 eV (14%)"}, "vibrations": "calculated", "desorption": {"log10_prefactor_per_second_at_250_C": 17.3, "log10_rate_constant_per_second": {"r²SCAN+rVV10": [3.1, 5.8, 7.6], "rev-vdW-DF2": [5.2, 7.5, 9.1], "optB88-vdW": [3.9, 6.5, 8.2], "HSE06-D3(BJ)": [3.7, 6.3, 8.1], "ωB97M-V": [3.7, 6.3, 8.1], "spread": [2.1, 1.7, 1.5]}}}, "fastest_reaction_by_r²SCAN+rVV10_at_250_C": {"equation": "OH* + HCOOH → O₂CH* + H₂O", "doubts": ["Some of these results are doubtful; see the notes after them."], "sort": "condensation of its O–H with the face's O–H group", "desorption_barrier_of_the_by_product_eV": {"r²SCAN+rVV10": 1.18, "rev-vdW-DF2": 1.02, "optB88-vdW": 1.11, "HSE06-D3(BJ)": 1.05, "ωB97M-V": 1.17, "spread": "0.16 eV (14%)"}, "vibrations": "calculated", "notes_on_the_results": {"doubts": ["No barrier was found on the path to its product, so its rate is an upper limit."]}}, "other_reactions": [{"equation": "HCOOH → O₂CH* + H*, by O–H scission", "doubts": ["Some of these results are doubtful; see the notes after them."], "r²SCAN+rVV10": {"reaction_energy_eV": -1.55}, "notes_on_the_results": {"doubts": ["At 250 °C its product mostly falls back.", "Its saddle is very loose, or another motion's."]}}]}}, "inhibitor_layers": {"Ru(0001)": {"form": "a layer of CHO₂ from HCOOH, held by O–Ru bonds (HCOOH → CHO₂* + ½ H₂)", "height_Å": 3.7, "bonds_to_the_face": {"O–Ru": {"for_each_molecule": 2.0, "mean_Å": 2.08}}, "share_of_the_face_hidden_from_above": 0.96, "widest_opening_from_above_Å": 1.5, "widest_opening_with_one_missing_Å": 2.2, "energy_of_adding_the_first_eV": {"r²SCAN+rVV10": -1.51, "rev-vdW-DF2": -1.3, "optB88-vdW": -1.38, "spread": "0.21 eV (14%)"}, "loss_by_heat": {"equation": "CHO₂* → H* + CO₂", "doubts": ["Some of these results are doubtful; see the notes after them."], "reaction_energy_with_the_by_product_in_the_gas_eV": {"rev-vdW-DF2": 0.89, "optB88-vdW": 0.99}, "vibrations": "calculated", "log10_rate_per_molecule_per_second": {"rev-vdW-DF2": [3.7, 6.8], "optB88-vdW": [1.8, 3.9]}, "notes_on_the_results": {"doubts": ["A stretch of its way has no located saddle, and a higher one may lie there."]}}}, "HfO₂": {"form": "a layer of CHO₂ from HCOOH, held by O–Hf bonds, in place of some of the face's OH (HCOOH + OH* → CHO₂* + H₂O)", "molecules_in_the_cell": 8, "bonds_to_the_face": {"O–Hf": {"for_each_molecule": 2.4, "mean_Å": 2.27}, "C–Hf": {"for_each_molecule": 0.1, "mean_Å": 2.68}}, "share_of_the_face_hidden_from_above": 0.8, "widest_opening_from_above_Å": 2.9, "widest_opening_with_one_missing_Å": 3.1, "energy_of_adding_the_first_eV": {"r²SCAN+rVV10": -0.68, "rev-vdW-DF2": -0.56, "optB88-vdW": -0.63, "HSE06-D3(BJ)": -0.63, "ωB97M-V": -0.67, "spread": "0.12 eV (18%)"}, "loss_by_H₂O": {"equation": "CHO₂* + H₂O → HCOOH + OH*", "doubts": ["Where a top has no imaginary vibration, its softest one is taken as the reaction's.", "Some of these results are doubtful; see the notes after them."], "reaction_energy_with_the_by_product_in_the_gas_eV": {"r²SCAN+rVV10": 0.57, "rev-vdW-DF2": 0.41, "optB88-vdW": 0.51, "HSE06-D3(BJ)": 0.4, "ωB97M-V": 0.64, "spread": "0.24 eV (42%)"}, "vibrations": "calculated", "log10_rate_per_molecule_per_second": {"r²SCAN+rVV10": [-4.4, -3.3, -2.6], "rev-vdW-DF2": [-6.5, -5.1, -4.1], "optB88-vdW": [-6.2, -4.8, -3.8], "HSE06-D3(BJ)": [-5.2, -4.1], "ωB97M-V": [-4.3, -3.4]}, "notes_on_the_results": {"doubts": ["A stretch of its way has no located saddle, and a higher one may lie there.", "Its top has no imaginary vibration among the atoms that were moved, so it's very flat, or needs more of the face to move.", "The layer is crowded, in that its weakest molecule gains 0.9 eV less than a lone one in r²SCAN+rVV10. Any one molecule's loss can relieve that, so a fast loss may only thin the layer."]}}}}, "precursor_on_a_full_layer": {"Ru(0001)": {"note": "These take the layer as given, though r²SCAN+rVV10 doesn't show it to stay at 150 or 250 or 350 °C.", "cell": "1.57 nm², with 148 atoms in the slab and its layer, 2×2 k-points and a cutoff of 540 eV", "whole_molecule": {"held_by": "no bond or hydrogen bond, going by distances", "shortest_distances_Å": {"its Hf to an inhibitor's H": 2.96}, "height_of_its_Hf_above_the_undisturbed_layer's_highest_heavy_atom_Å": 3.8, "bader_charge_of_the_bound_molecule_e": 0.05, "binding_energy_eV": {"r²SCAN+rVV10": -0.99, "rev-vdW-DF2": -0.8, "optB88-vdW": -1.11, "spread": "0.31 eV (31%)"}, "vibrations": "estimated"}, "fastest_reaction_by_r²SCAN+rVV10_at_250_C": {"equation": "Hf(NMe₂)₄ → C₈H₂₃HfN₄* + H*, by C–H scission", "doubts": ["Some of these results are doubtful; see the notes after them."], "sort": "scission of one of its C–H bonds", "lengths_at_its_top_Å": {"C–H, parting": 1.52}, "vibrations": "estimated", "log10_prefactor_per_second_at_250_C": 10.8, "notes_on_the_results": {"doubts": ["By r²SCAN+rVV10 at 250 °C its H could return within a second, so its rate holds only if that H is carried off.", "The search moved inhibitors by up to 2.6 Å across the face, and the energies include that. No barrier to those moves was calculated, so the layer may block more than this shows."]}}, "other_reactions": [{"equation": "[CHO₂]* + Hf(NMe₂)₄ → NMe₂* + [CHO₂]Hf(NMe₂)₃*, where the inhibitor's group is in square brackets", "doubts": ["Some of these results are doubtful; see the notes after them."], "notes_on_the_results": {"doubts": ["Other bonds changed too, or an inhibitor was pushed up, and the energies include that."]}}]}}, "precursor_on_a_layer_with_one_molecule_missing": {"Ru(0001)": {"note": "These take the layer as given, though r²SCAN+rVV10 doesn't show it to stay at 150 or 250 or 350 °C.", "cell": "1.57 nm², with 144 atoms in the slab and its layer, 2×2 k-points and a cutoff of 540 eV", "whole_molecule": {"held_by": "no bond or hydrogen bond, going by distances", "shortest_distances_Å": {"its Hf to an inhibitor's H": 2.88}, "height_of_its_Hf_above_the_undisturbed_layer's_highest_heavy_atom_Å": 3.7, "bader_charge_of_the_bound_molecule_e": 0.05, "binding_energy_eV": {"rev-vdW-DF2": -0.77, "optB88-vdW": -1.09}, "vibrations": "estimated", "desorption": {"log10_prefactor_per_second_at_250_C": 19.1, "log10_rate_constant_per_second": {"r²SCAN+rVV10": [9.0, 11.0, 12.3], "rev-vdW-DF2": [11.2, 12.7, "at once"], "optB88-vdW": [7.4, 9.7, 11.2], "spread": [3.8, 3.0, null]}}}, "fastest_reaction_by_r²SCAN+rVV10_at_250_C": {"equation": "Hf(NMe₂)₄ → C₈H₂₃HfN₄* + H*, by C–H scission", "doubts": ["Some of these results are doubtful; see the notes after them."], "sort": "scission of one of its C–H bonds", "lengths_at_its_top_Å": {"C–H, parting": 1.57}, "reaction_energy_eV": {"r²SCAN+rVV10": -1.04, "rev-vdW-DF2": -0.8, "optB88-vdW": -1.13, "spread": "0.33 eV (32%)"}, "vibrations": "estimated", "log10_prefactor_per_second_at_250_C": 11.3, "notes_on_the_results": {"doubts": ["By r²SCAN+rVV10 at 250 °C its H could return within a second, so its rate holds only if that H is carried off.", "The search moved inhibitors by up to 1.9 Å across the face, and the energies include that. No barrier to those moves was calculated, so the layer may block more than this shows."]}}, "other_reactions": [{"equation": "Hf(NMe₂)₄ → Hf(NMe₂)₃* + NMe₂*", "doubts": ["Some of these results are doubtful; see the notes after them."], "r²SCAN+rVV10": {"reaction_energy_eV": -0.91}, "notes_on_the_results": {"doubts": ["At 250 °C its product mostly falls back.", "The search moved inhibitors by up to 4.2 Å across the face, and the energies include that. No barrier to those moves was calculated, so the layer may block more than this shows."]}}]}, "HfO₂": {"cell": "1.19 nm², with 119 atoms in the slab and its layer, 1×1 k-points and a cutoff of 540 eV", "not_searched": ["The clean face's reaction Hf(NMe₂)₄ → Hf(NMe₂)₃* + NMe₂* wasn't searched here."], "whole_molecule": {"held_by": "bonding of its Hf to an inhibitor's O", "shortest_distances_Å": {"its Hf to an inhibitor's O": 2.36}, "height_of_its_Hf_above_the_undisturbed_layer's_highest_heavy_atom_Å": 2.1, "bader_charge_of_the_bound_molecule_e": 0.03, "binding_energy_eV": {"r²SCAN+rVV10": -1.29, "rev-vdW-DF2": -1.04, "optB88-vdW": -1.41, "HSE06-D3(BJ)": -1.29, "ωB97M-V": -1.37, "spread": "0.37 eV (29%)"}, "vibrations": "estimated", "desorption": {"log10_prefactor_per_second_at_250_C": 20.8, "log10_rate_constant_per_second": {"r²SCAN+rVV10": [9.4, 11.2], "rev-vdW-DF2": [9.6, 11.7, "at once"], "optB88-vdW": [5.2, 8.2, 10.2], "HSE06-D3(BJ)": [6.6, 9.4, 11.2], "ωB97M-V": [5.7, 8.6, 10.5]}}}, "fastest_reaction_by_r²SCAN+rVV10_at_250_C": {"equation": "O–H* + Hf(NMe₂)₄ → O–Hf(NMe₂)₃* + HNMe₂, where the product has changes beyond this equation (1 C–N bond formed with an inhibitor's C)", "doubts": ["Some of these results are doubtful; see the notes after them."], "sort": "exchange of its NMe₂ with the face's O–H", "lengths_at_its_top_Å": {"O–H, parting": 1.13, "H–N, forming": 1.47, "Hf–O, forming": 3.48}, "reaction_energy_with_the_by_product_in_the_gas_eV": {"r²SCAN+rVV10": -1.02, "rev-vdW-DF2": -0.69, "optB88-vdW": -0.94, "HSE06-D3(BJ)": -0.96, "ωB97M-V": -1.19, "spread": "0.50 eV (49%)"}, "desorption_barrier_of_the_by_product_eV": {"r²SCAN+rVV10": 0.49, "rev-vdW-DF2": 0.36, "optB88-vdW": 0.52, "HSE06-D3(BJ)": 0.36, "ωB97M-V": 0.58, "spread": "0.22 eV (45%)"}, "vibrations": "calculated and estimated", "log10_prefactor_per_second_at_250_C": 10.1, "notes_on_the_results": {"doubts": ["The search moved inhibitors by up to 2.9 Å across the face, and the energies include that. No barrier to those moves was calculated, so the layer may block more than this shows.", "Other bonds changed too, or an inhibitor was pushed up, and the energies include that."]}}, "other_reactions": [{"equation": "Hf(NMe₂)₄ → HfC₈H₂₄N₄(H)*, with what it took from the face in brackets", "doubts": ["Some of these results are doubtful; see the notes after them."], "r²SCAN+rVV10": {"reaction_energy_eV": -1.05}, "notes_on_the_results": {"doubts": ["At 250 °C its product mostly falls back.", "Its saddle wasn't followed down to the reactants and the products."]}}]}}}